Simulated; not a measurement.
{"subject": "In₂O₃ with Hf on 3.12% of the In sites (9.5×10²⁰ cm⁻³)", "series": ["Dopants on 3.12% of the In sites of In₂O₃ (9.5×10²⁰ cm⁻³)", "Hf on In in In₂O₃"], "host": {"name": "In₂O₃", "space_group": "Ia-3", "conventional_vectors_ang": {"a": [0.0, 0.0, -10.157], "b": [0.0, 10.157, 0.0], "c": [10.157, 0.0, 0.0]}, "about": "Its lattice was relaxed beforehand in our DFT code, with r²SCAN.", "conduction_edge_at": "Γ", "valence_edge_at": "0.19 of the way from Γ to H"}, "cell": {"about": "One neutral dopant in a periodic cell with the undoped lattice, so the dopants form an ordered array, all of them substitutional, with no pairs, clusters or compensating defects. It doesn't show whether so much can be dissolved, or how much of it would be active in a real sample. In particular, one neutral dopant can't form a negative DX centre by taking another's electron.", "formula": "In31O48Hf", "nearest_dopants_apart_ang": 10.2, "vectors_ang": [[10.157, 0.0, 0.0], [0.0, 10.157, 0.0], [0.0, 0.0, 10.157]]}, "structure": {"method": "r²SCAN in VASP 6.6.1 (our patched build), on a k-mesh of 3×3×3, through Γ, with our own optimiser. PBEsol first relaxed 12 starts with no symmetry in a cell of 80 atoms: the dopant on each of the 2 distinct sites, and on the best one or two, with its neighbours moved out or in, with a bond broken in either of two ways, and shaken. r²SCAN then relaxed the lowest few there, each with the symmetry that it nearly had, and the best once more with no symmetry and a bond stretched. A form with less symmetry is taken only if it's lower by about 0.03 eV. In r²SCAN, a dopant whose valence differs from the replaced atom's began with a moment, and unless one is given lost it, or was lower without it. A hybrid's own relaxation, which wasn't run, might trap a carrier that this leaves free.", "site": "In 24d, beside 6 O", "point_group": "2", "keeps_the_site's_symmetry": true, "dopant's_move_ang": 0.0, "bonds_ang": ["O 2.051", "O 2.051", "O 2.075", "O 2.075", "O 2.171", "O 2.171"], "the_replaced_atom's_bonds_ang": ["O 2.135", "O 2.135", "O 2.205", "O 2.205", "O 2.228", "O 2.228"], "atoms_near_the_dopant_ang": ["Hf 0.000 0.000 0.000", "O -1.502 0.912 1.059", "O -1.502 -0.912 -1.059", "O 0.691 -1.271 1.487", "O 0.691 1.271 -1.487", "O 1.190 -1.394 -1.164", "O 1.190 1.394 1.164", "In 2.208 0.006 2.548", "In 2.208 -0.006 -2.548", "In 2.212 -2.555 0.329", "In 2.212 2.555 -0.329", "In -0.342 -2.210 -2.559", "In -0.342 2.210 2.559", "O 3.511 0.971 -1.112", "O 3.511 -0.971 1.112", "In -2.888 0.006 -2.545", "In -2.888 -0.006 2.545", "In -0.352 -2.881 2.537", "In -0.352 2.881 -2.537", "In -2.892 -2.546 -0.332", "In -2.892 2.547 0.332", "O -1.450 -1.340 3.512", "O -1.450 1.340 -3.512", "O 0.861 -0.967 -3.948", "O 0.861 0.967 3.948"], "other_forms": [{"energy_over_it_eV": 0.15, "site": "In 8b, beside 6 O", "point_group": "-3", "keeps_the_site's_symmetry": true, "dopant's_move_ang": 0.0, "bonds_ang": ["O 2.092", "O 2.092", "O 2.092", "O 2.092", "O 2.092", "O 2.092"]}], "notes": ["Another site or form lies close, and the other methods might prefer it."]}, "lattice_strain": {"method": "r²SCAN in VASP 6.6.1 (our patched build): the doped cell's stress, less the undoped cell's and corrected for the plane waves' cutoff and the forces left on its atoms, over the host's stiffness. This is the strain that would free the cell, to first order, averaged over the dopant's orientations. It includes the free carriers' own effect. The bands below are at the undoped lattice, and the gap's further change is the undoped host's under this strain, in r²SCAN.", "known_error": "Against measured lattices, for 17 dopants in Si, Ge, diamond, GaAs, GaSb and two oxides, the median error in the strain over the dopants' density was 0.25 Å³, or 9%, with every sign right, which passed our check. In those oxides, Nb's in SrTiO₃ was 1% too large, and Sn's in In₂O₃ 37% too small. It has no layered host.", "mean_linear_strain_percent": 0.101, "linear_strain_over_the_dopants'_density_ang3": 1.05, "gap's_further_change_eV": -0.017}, "bands": {"method": "Each method is a self-consistent run in VASP 6.6.1 (our patched build) on the structure above, with a Gaussian smearing of 0.08 eV and no spin–orbit coupling. Our own script unfolds its orbitals by projecting them on the host's Bloch states. A doped cell's band edge is where most of the weight of the host's edge state has gone, so the dopant's own states may lie in the gap beyond it. Where the dopant splits degenerate states, an edge or valley is the mean of those that fold onto one k-point of the cell. Changes are from the same cell with no dopant, and an edge's own shift is against the mean potential at the cores of the host's atoms beyond the dopant's neighbours. A share on an atom is that of the weight within all the atoms' spheres. Carriers count as free where over half of their orbital (or 35%, if that gives a whole number of them) lies on the host's few states nearest the edge, or nearly all on its nearest dozen, and the edge itself holds some. Two filled orbitals that share one such state evenly count as one. The plane waves reach 430 eV, with the PAW files Hf_pv, In_d_GW and O_GW. The undoped host's Fermi surface for that many carriers comes from fine k-meshes of its primitive cell, in the same method, at 0 K, and gives the rigid bands' values. The unfolded band's shift and slope at one pair of k-points then give the values with the dopant, and those with the same carriers in a uniform background in its place. Those points lie away from the array's Bragg planes, on HSE06's surface for the nearest of 0.5, 1, 2 or 3 carriers in the cell. An ordered array also slows an orbital just by mixing in the host's states that it folds nearby, as a random alloy wouldn't. So the slope is divided by that which the same mixture of up to 14 of the nearest would have in the rigid bands. The Fermi level and the edges keep the array's repulsion between those states, except among nearly level ones, whose mean is taken. The optical mass is ne²/ε₀ωp², with ωp unscreened, so a measured plasma edge lies lower by about √ε∞. It has no enhancement by phonons. None of these functionals has the carriers' dynamical screening, which narrows a real doped crystal's gap, and only the hybrid has part of their exchange. The absorption edge is the lowest vertical transition that the carriers don't block, whether or not it's allowed, with no excitons or band tails. The band that holds no carriers is taken to shift as its edge does. The array folds host states near the conduction edge onto each other, and the dopant's self-consistent potential mixes them. The scattering potential is the root-mean-square matrix element between those that first become nearly level, about 1.21 eV from the edge and 0.62 Å⁻¹ apart, times the cell's volume. Where a second band is nearly level at the same wavevector, the mean includes the element with it too, which may be zero by symmetry. In the Born approximation the rate of scattering between them goes as its square. It isn't a mobility, and says nothing of scattering between other states. It's left out where the dopant mixes them strongly with further levels.", "known_error": "The masses missed our check against measured plasma energies: for 10 pairs of host and dopant, HSE06's median error was 32%, and the meta-GGAs' 19 to 34%. In HSE06, Mo in In₂O₃ got no mass, and counts as a miss. P in Ge was within 1%, Sn in In₂O₃ about 10% too light, C in GaAs 45% too heavy, and Nb in SrTiO₃ 65% too light. Two labs' masses for Al in ZnO themselves differ by a factor of 1.8. The rise of the absorption edge, or of the Fermi level over the valence edge, missed our check: for 10 donors in oxides and GaN, HSE06's was always above the measured one, by a median of 0.24 eV, or 82%, and the meta-GGAs' by 0.23 to 0.29 eV. It had the right order in 39 of the 41 pairs of one lab's samples that differ by over 0.05 eV. The gap's narrowing by carriers missed our check: for Si in β-Ga₂O₃ and Zn in GaAs, HSE06 gave only about 12% of that inferred from measurements, and the meta-GGAs about 5%. In our tests on F in ZnO and Al in Si, a cutoff of 620 eV with finer grids moved the meta-GGAs' change of gap, Fermi level and mass by at most 1%. For Al in 54 atoms of Si, a finer k-mesh moved HSE06's by 3%, 1% and under 1%. The array's shape matters. For 147 dopants in two shapes of cell, scaled to one concentration, r²SCAN's change of gap differed by a median of 0.012 eV (28% of it), and for one in ten by over 0.04 eV, or more than its own size. Between two shapes of cell, for 120 donors and acceptors in r²SCAN, the dopant's effect on the Fermi level differed by a median of 0.006 eV (2% of its depth), and for one in ten by over 0.04 eV (9%). Its effect on the mass differed by under 4% of the mass for nine in ten. ", "HSE06, a screened hybrid": {"k_mesh": "2×2×2, shifted off Γ", "spin": "It was run without spin.", "outcome": "Each dopant gives 1 free electron to the host's conduction band, or 9.5×10²⁰ cm⁻³.", "undoped_gap_eV": 2.587, "gap_change_eV": -0.007, "conduction_edge": {"shift_eV": -0.056, "weight_kept_percent": 99, "on_the_dopant_percent": 0.8}, "valence_edge": {"shift_eV": -0.049, "weight_kept_percent": 94, "on_the_dopant_percent": 0.0}, "free_electrons": {"with_the_dopant": {"fermi_level_above_the_conduction_edge_eV": 1.192, "fermi_level_above_the_valence_edge_eV": 3.771, "absorption_edge's_rise_eV": 1.195, "optical_mass_in_electron_masses": 0.376, "unscreened_plasma_energy_eV": 1.87}, "undoped_in_a_uniform_background": {"gap_change_eV": -0.108, "fermi_level_above_the_conduction_edge_eV": 1.23, "absorption_edge's_rise_eV": 1.133, "optical_mass_in_electron_masses": 0.367, "unscreened_plasma_energy_eV": 1.89}, "undoped_with_rigid_bands": {"fermi_level_above_the_conduction_edge_eV": 1.201, "absorption_edge's_rise_eV": 1.211, "optical_mass_in_electron_masses": 0.374, "unscreened_plasma_energy_eV": 1.88, "states_at_the_fermi_level_per_eV_cm3": 1.5e+21}}, "band_at_the_fermi_surface": {"slope_over_the_undoped_band's": 0.99, "with_only_the_seven_nearest_put_down_to_the_array": 0.99, "with_the_array's_own_slowing": 0.99, "weight_kept_percent": 98, "on_the_dopant_percent": 0.6, "mostly_in_its_shell": "s", "on_the_replaced_atom_when_undoped_percent": 1.6}, "scattering_potential_for_electrons_eV_ang3": 35.0}, "r²SCAN, a meta-GGA": {"k_mesh": "3×3×3, through Γ", "spin": "It was run without spin.", "outcome": "Each dopant gives 1 free electron to the host's conduction band, or 9.5×10²⁰ cm⁻³.", "undoped_gap_eV": 1.647, "gap_change_eV": 0.074, "conduction_edge": {"shift_eV": 0.03, "weight_kept_percent": 99, "on_the_dopant_percent": 0.8}, "valence_edge": {"shift_eV": -0.043, "weight_kept_percent": 93, "on_the_dopant_percent": 0.1}, "free_electrons": {"with_the_dopant": {"fermi_level_above_the_conduction_edge_eV": 1.172, "fermi_level_above_the_valence_edge_eV": 2.893, "absorption_edge's_rise_eV": 1.257, "optical_mass_in_electron_masses": 0.398, "unscreened_plasma_energy_eV": 1.82}, "undoped_in_a_uniform_background": {"gap_change_eV": -0.02, "fermi_level_above_the_conduction_edge_eV": 1.212, "absorption_edge's_rise_eV": 1.204, "optical_mass_in_electron_masses": 0.388, "unscreened_plasma_energy_eV": 1.84}, "undoped_with_rigid_bands": {"fermi_level_above_the_conduction_edge_eV": 1.207, "absorption_edge's_rise_eV": 1.219, "optical_mass_in_electron_masses": 0.389, "unscreened_plasma_energy_eV": 1.84, "states_at_the_fermi_level_per_eV_cm3": 1.6e+21}, "rigid_bands'_change_with_spin_orbit_coupling": {"fermi_level's_depth_eV": -0.001, "optical_mass_percent": 0}}, "band_at_the_fermi_surface": {"slope_over_the_undoped_band's": 0.98, "with_only_the_seven_nearest_put_down_to_the_array": 0.98, "with_the_array's_own_slowing": 0.97, "weight_kept_percent": 98, "on_the_dopant_percent": 0.5, "mostly_in_its_shell": "s", "on_the_replaced_atom_when_undoped_percent": 1.7}, "scattering_potential_for_electrons_eV_ang3": 32.0}, "TASK, a meta-GGA made for band gaps": {"k_mesh": "3×3×3, through Γ", "spin": "It was run without spin.", "outcome": "Each dopant gives 1 free electron to the host's conduction band, or 9.5×10²⁰ cm⁻³.", "undoped_gap_eV": 2.672, "gap_change_eV": 0.049, "conduction_edge": {"shift_eV": -0.003, "weight_kept_percent": 99, "on_the_dopant_percent": 0.7}, "valence_edge": {"shift_eV": -0.052, "weight_kept_percent": 94, "on_the_dopant_percent": 0.1}, "free_electrons": {"with_the_dopant": {"fermi_level_above_the_conduction_edge_eV": 1.083, "fermi_level_above_the_valence_edge_eV": 3.804, "absorption_edge's_rise_eV": 1.146, "optical_mass_in_electron_masses": 0.404, "unscreened_plasma_energy_eV": 1.81}, "undoped_in_a_uniform_background": {"gap_change_eV": -0.053, "fermi_level_above_the_conduction_edge_eV": 1.119, "absorption_edge's_rise_eV": 1.081, "optical_mass_in_electron_masses": 0.394, "unscreened_plasma_energy_eV": 1.83}, "undoped_with_rigid_bands": {"fermi_level_above_the_conduction_edge_eV": 1.11, "absorption_edge's_rise_eV": 1.124, "optical_mass_in_electron_masses": 0.396, "unscreened_plasma_energy_eV": 1.82, "states_at_the_fermi_level_per_eV_cm3": 1.6e+21}}, "band_at_the_fermi_surface": {"slope_over_the_undoped_band's": 0.98, "with_only_the_seven_nearest_put_down_to_the_array": 0.98, "with_the_array's_own_slowing": 0.98, "weight_kept_percent": 98, "on_the_dopant_percent": 0.6, "mostly_in_its_shell": "s", "on_the_replaced_atom_when_undoped_percent": 1.7}, "scattering_potential_for_electrons_eV_ang3": 37.0}, "LAK, a meta-GGA made for gaps and bonding": {"k_mesh": "3×3×3, through Γ", "spin": "It was run without spin.", "outcome": "Each dopant gives 1 free electron to the host's conduction band, or 9.5×10²⁰ cm⁻³.", "undoped_gap_eV": 1.913, "gap_change_eV": 0.084, "conduction_edge": {"shift_eV": 0.037, "weight_kept_percent": 99, "on_the_dopant_percent": 0.8}, "valence_edge": {"shift_eV": -0.048, "weight_kept_percent": 94, "on_the_dopant_percent": 0.1}, "free_electrons": {"with_the_dopant": {"fermi_level_above_the_conduction_edge_eV": 1.137, "fermi_level_above_the_valence_edge_eV": 3.135, "absorption_edge's_rise_eV": 1.231, "optical_mass_in_electron_masses": 0.401, "unscreened_plasma_energy_eV": 1.81}, "undoped_in_a_uniform_background": {"gap_change_eV": -0.006, "fermi_level_above_the_conduction_edge_eV": 1.174, "absorption_edge's_rise_eV": 1.178, "optical_mass_in_electron_masses": 0.391, "unscreened_plasma_energy_eV": 1.83}, "undoped_with_rigid_bands": {"fermi_level_above_the_conduction_edge_eV": 1.172, "absorption_edge's_rise_eV": 1.182, "optical_mass_in_electron_masses": 0.392, "unscreened_plasma_energy_eV": 1.83, "states_at_the_fermi_level_per_eV_cm3": 1.6e+21}}, "band_at_the_fermi_surface": {"slope_over_the_undoped_band's": 0.98, "with_only_the_seven_nearest_put_down_to_the_array": 0.98, "with_the_array's_own_slowing": 0.97, "weight_kept_percent": 98, "on_the_dopant_percent": 0.6, "mostly_in_its_shell": "s", "on_the_replaced_atom_when_undoped_percent": 1.7}, "scattering_potential_for_electrons_eV_ang3": 31.0}, "agreement": "The methods agree on the number of free carriers. At the undoped lattice the gap changes by no more than 0.01 eV in HSE06, and widens in r²SCAN, TASK and LAK. Against the rigid bands', the optical mass changes by no more than 8% in HSE06, r²SCAN, TASK and LAK."}, "run_times": ["PBEsol relaxation of a doped cell in VASP, 12 runs (80 atoms): 350 to 1,002 s each on 16 vCPUs (AMD EPYC, Intel Xeon).", "r²SCAN relaxation of a doped cell in VASP, 6 runs (80 atoms): 1,361 to 6,647 s each on 32 vCPUs (AMD EPYC, Intel Xeon).", "r²SCAN bands of the doped cell in VASP (80 atoms): 1,835 s on 32 vCPUs (AMD EPYC).", "r²SCAN bands of the undoped cell in VASP (80 atoms): 659 s on 32 vCPUs (AMD EPYC).", "r²SCAN bands of the undoped cell with carriers in a uniform background in VASP (80 atoms): 745 s on 32 vCPUs (AMD EPYC).", "TASK bands of the doped cell in VASP (80 atoms): 2,665 s on 32 vCPUs (AMD EPYC).", "the undoped cell's bands in VASP, with no result: 1,878 s on 32 vCPUs (Intel Xeon).", "TASK bands of the undoped cell in VASP (80 atoms): 966 s on 32 vCPUs (AMD EPYC).", "TASK bands of the undoped cell with carriers in a uniform background in VASP (80 atoms): 1,816 s on 32 vCPUs (AMD EPYC).", "LAK bands of the doped cell in VASP (80 atoms): 1,290 s on 32 vCPUs (AMD EPYC).", "LAK bands of the undoped cell in VASP (80 atoms): 661 s on 32 vCPUs (Intel Xeon).", "LAK bands of the undoped cell with carriers in a uniform background in VASP (80 atoms): 913 s on 32 vCPUs (AMD EPYC).", "HSE06 bands of the doped cell in VASP (80 atoms): 13,085 s on 32 vCPUs (AMD EPYC).", "HSE06 bands of the undoped cell in VASP (80 atoms): 4,072 s on 32 vCPUs (AMD EPYC).", "HSE06 bands of the undoped cell with carriers in a uniform background in VASP (80 atoms): 5,181 s on 32 vCPUs (Intel Xeon).", "r²SCAN stress of the doped cell in VASP (80 atoms): 2,145 s on 32 vCPUs (AMD EPYC).", "r²SCAN stress of the undoped cell in VASP (80 atoms): 1,470 s on 16 vCPUs (AMD EPYC)."]}